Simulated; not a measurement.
{"formula": "Ni4Rh7Ir", "space_group": "P-1", "property": "electric field gradients and quadrupole couplings", "method": {"name": "r²SCAN", "program": "our DFT code", "known_error": "These runs use our DFT code's usual PAW data, as the ground state did."}, "notes": ["The gradients are for atoms at rest. Vzz is the tensor's principal value of largest size. A coupling is the size of eQVzz/h, for the isotope's tabulated quadrupole moment Q (Stone, IAEA, INDC(NDS)-0833, 2021). A site's number counts its element's sites in the structure's order.", "Spin–orbit coupling is left out, which can move the gradients at and beside Ir. In our tests it moved some heavy elements' by next to nothing, and Bi's in Bi₂Se₃ by over half.", "The gradients are those of the magnetic state, whose order, uneven filling of the orbitals or slight distortion can give a site a gradient or an asymmetry that the structure's symmetry forbids. Where it makes a site's atoms differ, the largest is given. An NQR line leaves out the hyperfine field of that order, which would split it.", "The remaining notes are on the crystal's structure and ground state.", "r²SCAN can give a metal moments that are too large, or that the real one lacks, and can choose the wrong order."], "caution": "Some of these results are doubtful; see the notes after them.", "values": {"sites": {"Ni1": {"Vzz_1e21_V_per_m2": 0.81, "asymmetry": 0.45, "isotope": "61Ni", "quadrupole_coupling_size_MHz": 3.17, "highest_NQR_line_MHz": 1.64}, "Ni2": {"Vzz_1e21_V_per_m2": -0.63, "asymmetry": 0.63, "isotope": "61Ni", "quadrupole_coupling_size_MHz": 2.47, "highest_NQR_line_MHz": 1.32}, "Rh1": {"Vzz_1e21_V_per_m2": 1.67, "asymmetry": 0.12}, "Rh2": {"Vzz_1e21_V_per_m2": 1.41, "asymmetry": 0.82}, "Rh3": {"Vzz_1e21_V_per_m2": -0.72, "asymmetry": 0.52}, "Rh4": {"Vzz_1e21_V_per_m2": null}, "Ir": {"Vzz_1e21_V_per_m2": -3.96, "asymmetry": 0.48, "Vzz_axis": "at 26° to its shortest bond (to Rh)", "isotope": "191Ir", "quadrupole_coupling_size_MHz": 78.2, "highest_NQR_line_MHz": 40.6}}}, "structure": {"cell": {"a": 4.585, "b": 5.265, "c": 6.934, "alpha": 100.75, "beta": 109.03, "gamma": 89.95}, "sites": [["Ni", "2i", 0.1646, 0.9158, 0.6631], ["Ni", "2i", 0.3323, 0.3321, 0.3339], ["Rh", "1a", 0, 0, 0], ["Rh", "2i", 0.1651, 0.4164, 0.662], ["Rh", "2i", 0.3341, 0.8354, 0.3392], ["Rh", "2i", 0.4985, 0.7508, 0.9961], ["Ir", "1c", 0, 0.5, 0]], "relaxed_in": "r²SCAN", "starting_structure": "a calculated one from the Alexandria database"}, "ground_state": {"method": "r²SCAN", "program": "our DFT code", "energy_above_hull_meV_per_atom": 46, "magnetic_order": "ferromagnetic"}, "notes_on_the_results": {"notes": ["In 10²¹ V/m², Vzz comes out as −0.93 (asymmetry 0.84) at Rh4. That isn't given as a value, since it changes much with the k-points.", "At Ir, a coarser mesh of k-points changes the gradient by 11%.", "By Löwdin's projections in our DFT code, Ir's d orbitals hold 7.86 electrons, and dxy + dx²−y² − (dxz + dyz)/2 − dz² is −0.04, with z along the axis of Vzz. These counts move charge from anions to cations, so they compare only between sites with like neighbours, and to about 0.03 electron. A positive imbalance makes Vzz more positive, but uneven p orbitals, which aren't counted, often outweigh it.", "The gradient at Ir is less sure than the known error says.", "The gradient at Ni1 and Ni2 is less sure than the known error says. In our repeats of gradients over 0.3 × 10²¹ V/m² that passed our other checks, our DFT code's and VASP's sizes differed by over a quarter at 17 of 48 sites of Ni, against 4% of the sites of most other elements.", "At Ni1, Ni2, Rh1, Rh2 and Rh3, a coarser mesh of k-points may change the gradient by up to a quarter, or by 0.04 × 10²¹ V/m² where it is small.", "Where the asymmetry is near 1, Vzz's sign and axis say little."]}, "run_times": {"this_property": ["Our DFT code, r²SCAN single point with electric field gradients (12 atoms, 1,152 k-points, spin-polarised): 7.0 min on 16 vCPUs (Intel Xeon).", "Our DFT code, r²SCAN single point with electric field gradients on a coarser k-mesh as a check (12 atoms, 630 k-points, spin-polarised): 4.8 min on 16 vCPUs (Intel Xeon).", "Our DFT code, r²SCAN single point (12 atoms, 672 k-points, spin-polarised): 3.9 min on 16 vCPUs (Intel Xeon).", "Together these used 4.2 vCPU-hours."]}}